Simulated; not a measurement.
{"formula": "Ca3Ag2In9", "space_group": "Immm", "property": "optical response and colour of a metal", "method": {"name": "r²SCAN", "program": "dft", "known_error": "In our tests on 21 metals, its reflectance near 633 nm missed the measured one by 4 percentage points in the median, but by 19 to 28 in copper, TiN and AuAl₂, and in an earlier test by 38 in VN."}, "notes": ["The spectrum is that of independent particles, without local fields or spin–orbit coupling. The free electrons' damping isn't calculated, but taken as 0.1 eV. The transitions between bands are smeared by 0.1 eV, and their lifetimes, which would smooth peaks and dips, are left out.", "A reflectance is a flat surface's at normal incidence, and the colour is that of its mirror reflection in daylight. They and ε are means over polarisations. The film is free-standing and has that mean ε, and the sunlight is AM1.5G. The sphere is far smaller than the wavelength, and a value for a range is a mean over photon energy.", "The lowest plasmon is taken as the first energy at which ε₁ rises through zero with an ε₂ under 2, or under 5 if that zero is sharp. The strongest peak of energy loss can lie far higher. Over 8 eV ε₁ often grazes zero, so the plasmon can be many eV wide, and another zero could have counted. Its energy hasn't been tested against measurement."], "structure": {"cell": {"a": 4.733, "b": 10.721, "c": 13.761}, "sites": [["Ca", "2a", 0, 0, 0], ["Ca", "4i", 0, 0, 0.3001], ["Ag", "4h", 0, 0.1736, 0.5], ["In", "2d", 0.5, 0, 0.5], ["In", "8l", 0, 0.287, 0.1426], ["In", "8l", 0, 0.3676, 0.3516]], "relaxed_in": "r²SCAN", "starting_structure": "a calculated one from the Alexandria database"}, "values": {"unscreened_plasma_energy_of_free_electrons_eV": 3.43, "least_unscreened_plasma_energy_over_polarisations_eV": 2.63, "polarisation_of_plasmon_and_onset": "along a", "lowest_plasmon_eV": 11.35, "interband_onset_eV": null, "reflectance_percent": {"450 nm": 66, "550 nm": 65, "633 nm": 65, "650 nm": 65}, "permittivity_at_633_nm": {"ε1": -6.5, "ε2": 28}, "interband_ε2": {"0.5 eV": 58, "0.75 eV": 45, "1 eV": 39, "1.25 eV": 50, "1.5 eV": 44, "2 eV": 28, "3 eV": 14, "5 eV": 4.1}, "plasmonic_quality_−ε1/ε2_at_633_nm": 0.23, "colour_CIELAB": {"L*": 84, "a*": 0, "b*": -1, "C*": 1}, "sunlight_absorbed_by_an_opaque_piece_percent": 34, "daylight_through_a_10_nm_film_percent": 15, "width_of_hyperbolic_range_eV": 0.0, "absorption_of_a_small_sphere_in_water_um2_per_um3": {"400 to 700 nm": 11, "700 to 1350 nm": 3.4}, "mean_interband_ε2_from_800_to_2500_nm": 46}, "ground_state": {"method": "r²SCAN", "program": "dft", "energy_above_hull_meV_per_atom": 18, "magnetic_order": "none"}, "notes_on_the_results": {"notes": ["The free electrons' plasma energy is 3.43 eV (4.2 along a, 2.6 along b and 3.2 along c). The plasmon is given for light polarised along a, where the crystal conducts best. That polarisation's ε₁ first rises through zero at 1.01 eV, but with an ε₂ of 25 that is too damped to count as a plasmon. The lowest zero that is sharp, or has little loss, is the plasmon at 11.35 eV.", "Up to 8 eV, the mean ε₂ of the transitions between bands has a local peak of 51 at 1.3 eV. For light polarised along a, the ε₂ of the transitions between bands is already over 1 at 0.3 eV, the lowest energy that is looked at, so no onset is given. A clear window, in which it stays under 1 just above the plasmon, is looked for only where the plasmon lies under 5 eV.", "At 633 nm, by axis, ε is 3.1 + 34i along a, −9.5 + 28i along b and −13 + 22i along c. Depending on the polarisation, it reflects 61% along a, 66% along b and 68% along c, a contrast of 8 points by the unrounded values.", "The absorption of a small sphere of it in water has no strong, clear peak between 0.5 and 5 eV, but rises to 118 μm² per μm³ by 5 eV. The sphere's plasmon needs ε₁ near −3.5 and a small ε₂.", "From 1.32 eV to 2.08 eV, ε₁ is negative for one polarisation and positive for another, and that is the widest of several such stretches. But to count as hyperbolic it has to be larger in size than ε₂ in both, and no such range is 0.05 eV wide. Within that stretch it comes nearest at 1.72 eV, where ε is 11 + 27i along a, −16 + 36i along b and −20 + 33i along c."]}, "run_times": {"this_property": ["r²SCAN single point with independent-particle optics (14 atoms, 160 k-points, 80-point k-mesh for the optics, 206 bands, k·p interpolation between the k-points): 3.0 min on 4 vCPUs (AMD EPYC)."]}}